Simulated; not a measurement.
{"material": "amorphous As₂₅Se₆₀Te₁₅", "nominal_atomic_percent": {"As": 25.0, "Se": 60.0, "Te": 15.0}, "how_its_cells_were_made": "A learned potential (a NEP) cooled 6 melts of about 100 atoms (starting temperature 1200 K) at 0.7 K/ps, under 0.3 GPa, and another, PET-MAD, annealed them. VASP, in r²SCAN+rVV10 without spin, then relaxed each glass's atoms and volume at 0 K. The melts were cooled under a load, which was chosen to bring six trial glasses near their measured densities. So fast a quench leaves more disorder than a real glass has, and the composition may really crystallise or unmix.", "cell": "Number 5 of 6. One cell's values scatter about the glass's.", "atoms_in_the_cell": {"As": 24, "Se": 59, "Te": 15}, "structure": {"method": "A learned potential's quench, last relaxed in r²SCAN+rVV10 by our DFT code.", "cubic_cell_side_angstrom": 14.379, "positions_angstrom": {"As": [[6.95, 13.65, 9.38], [5.42, 5.89, 9.5], [12.64, 12.44, 0.81], [2.56, 13.75, 10.7], [12.73, 9.72, 8.76], [13.51, 6.28, 3.46], [3.28, 5.48, 1.6], [0.02, 6.22, 8.59], [11.16, 7.15, 11.94], [4.49, 10.62, 1.36], [1.75, 11.27, 13.26], [3.85, 3.99, 12.27], [8.7, 3.54, 0.21], [7.99, 9.0, 12.49], [7.15, 12.19, 13.79], [2.44, 7.81, 6.7], [9.31, 10.71, 9.1], [13.97, 9.35, 1.24], [6.73, 5.03, 2.65], [9.82, 3.04, 3.88], [10.31, 14.07, 8.34], [5.19, 9.28, 7.82], [13.36, 13.93, 10.22], [1.17, 1.96, 0.43]], "Se": [[12.85, 0.03, 12.69], [10.39, 9.42, 12.25], [2.27, 2.0, 5.55], [1.14, 11.82, 10.94], [8.49, 2.41, 12.48], [0.7, 14.28, 13.54], [2.28, 8.98, 12.82], [1.18, 4.53, 2.09], [10.34, 11.96, 1.2], [11.74, 3.74, 2.61], [12.81, 10.85, 2.69], [12.61, 0.89, 5.32], [11.94, 1.25, 9.24], [2.57, 7.78, 1.77], [12.89, 4.65, 7.61], [0.26, 0.77, 2.4], [10.41, 12.55, 10.23], [3.34, 0.95, 0.3], [5.75, 12.62, 1.89], [3.6, 12.77, 8.71], [7.28, 4.35, 9.2], [10.32, 7.61, 2.84], [4.19, 11.99, 12.9], [9.23, 13.42, 14.08], [8.13, 7.42, 4.82], [9.44, 0.92, 2.83], [3.28, 0.29, 4.39], [13.76, 8.16, 7.22], [9.29, 6.0, 6.29], [7.59, 4.41, 6.89], [7.64, 10.01, 0.31], [7.73, 9.47, 5.98], [6.65, 6.98, 1.2], [4.8, 7.47, 6.27], [10.46, 6.95, 9.63], [4.78, 2.11, 11.08], [1.66, 5.51, 6.97], [4.55, 5.16, 3.64], [14.02, 11.65, 8.09], [11.14, 3.87, 13.21], [13.52, 7.71, 11.75], [10.84, 10.04, 7.3], [2.58, 11.22, 4.46], [13.42, 11.64, 5.78], [6.24, 3.47, 0.83], [2.44, 4.36, 10.35], [8.43, 1.1, 8.93], [2.28, 11.4, 2.07], [5.08, 9.42, 3.42], [5.12, 0.05, 8.03], [0.96, 12.8, 5.1], [5.49, 5.73, 11.9], [10.98, 2.4, 5.96], [11.84, 7.73, 4.72], [13.28, 10.67, 13.62], [6.36, 2.22, 4.77], [0.89, 0.87, 9.67], [7.82, 12.05, 7.71], [7.25, 11.06, 11.44]], "Te": [[6.29, 1.09, 12.85], [2.92, 8.73, 9.15], [8.76, 6.24, 14.32], [4.79, 1.49, 2.64], [11.07, 4.5, 9.4], [12.28, 7.13, 1.19], [0.3, 3.65, 11.57], [0.2, 5.85, 13.2], [4.63, 9.72, 11.79], [6.88, 11.18, 3.96], [6.93, 8.01, 9.34], [0.02, 2.51, 4.22], [12.08, 2.24, 0.47], [7.91, 0.25, 4.78], [0.95, 8.14, 3.74]]}}, "density": {"method": "The volume that VASP's r²SCAN+rVV10 gave after the learned potential's quench.", "known_error": "It was about 4% under the measured density in 32 chalcogenide glasses and films.", "g_per_cm3": 4.68}, "thermal_conductivity": {"method": "Calculated by the harmonic theory of Allen and Feldman, in r²SCAN+rVV10 without spin, by our plane-wave PAW DFT code. That relaxed the cell's atoms again at its volume, to 0.003 eV/Å, and found its force constants by perturbation theory, at 300 eV and Γ. They were interpolated to 4×4×4 wavevectors. The long-ranged forces of the Born charges are left out in this cell, where the filled and empty levels at that k-point, which may be a defect's, lie within 0.5 eV, and the levels there are smeared by 0.05 eV. A mode's diffusivity sums its couplings to the others by the heat flux, and we gave that sum's delta function a Gaussian's standard deviation of 0.35 meV, which is four spacings of the lower half of the modes. The modes have Bose–Einstein statistics, and the structure is frozen at every temperature. Anharmonicity, the long free paths of sound waves, any electrons' heat and a film's interfaces are left out.", "known_error": "It usually reads low, and it failed its check on changes. For about 35 chalcogenide glasses and films at room temperature, it gave a median of about 0.75 of the measured value, and 0.6 to 1.15 for eight in ten. Most bulk selenides read about 0.7, as did Ge₂Sb₂Te₅, the best-measured film, while one laboratory's films and two Te-rich glasses mostly read high. It followed the changes among bulk Ge–Ga–Se glasses, but among like tellurides it did worse than assuming none. Other temperatures are unchecked, and many such glasses soften or crystallise below 600 K.", "at_300_k_w_per_m_k": 0.152, "along_x_y_and_z_at_300_k_w_per_m_k": [0.202, 0.127, 0.126], "by_temperature_w_per_m_k": {"100 K": 0.14, "150 K": 0.147, "200 K": 0.149, "250 K": 0.151, "300 K": 0.152, "400 K": 0.153, "500 K": 0.153, "600 K": 0.153}}, "run_times": ["r²SCAN+rVV10 relaxation, perturbation theory and Allen–Feldman sums in our DFT code (98 atoms): 804 s on 16 vCPUs (AMD EPYC)."]}